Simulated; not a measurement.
{"formula": "RbLi(NH2)2", "space_group": "Pnma", "property": "lattice thermal conductivity", "of": {"temperature_K": 300}, "method": {"name": "the phonons' Boltzmann equation with three-phonon, four-phonon and isotope scattering, and wave-like tunnelling between branches, on forces from r²SCAN+rVV10", "program": "The DFT code, phono3py 4.13 and FourPhonon 1.3, with our own scripts for the force constants", "known_error": "In our tests near 300 K, some in PBEsol, crystals that were too anharmonic for this method or had imaginary modes came out at 0.3 to 4 times the measured value."}, "notes": ["The crystal is taken as perfectly ordered, and any mixing of its elements on one kind of site, as in a solid solution, would usually lower the conductivity, and greatly if their masses differ widely.", "An element's sites are numbered in the order in which the structure lists them.", "Wavevectors q are in the reciprocal axes of the conventional cell.", "The remaining notes are on the crystal's structure and ground state.", "The gap in r²SCAN+rVV10 is typically 20 to 30% too narrow, by our tests."], "caution": "Some of these results are doubtful; see the notes after them.", "structure": {"cell": {"a": 7.62, "b": 3.788, "c": 11.358}, "sites": [["Rb", "4c", 0.1282, 0.25, 0.2412], ["Li", "4c", 0.3837, 0.25, 0.5004], ["N", "4c", 0.1158, 0.25, 0.9092], ["N", "4c", 0.1564, 0.25, 0.6087], ["H", "4c", 0.1247, 0.25, 0.8193], ["H", "4c", 0.2442, 0.25, 0.9354], ["H", "8d", 0.092, 0.0418, 0.5707]], "relaxed_in": "r²SCAN+rVV10", "starting_structure": "a calculated one from the Materials Project"}, "values": {"conductivity_W_per_m_K": null}, "ground_state": {"method": "r²SCAN+rVV10", "program": "dft", "energy_above_hull_meV_per_atom": 0, "magnetic_order": "none"}, "notes_on_the_results": {"notes": ["The conductivity isn't settled, since the calculation gives its phonons a mean width of 81.0% of their frequencies, counting none as over 100%, which is too wide for the method, whose limit is 8%. That width may be the method's error, since the crystal has stiff bonds, with phonons up to 3445 cm⁻¹, and where such bonds swing, as in a molecular ion, this method can overstate four-phonon scattering. Without four-phonon scattering, whose calculated rates are unsure once they are so high, the mean width would be 6.2%. The fitted force constants give no imaginary phonon.", "Much of the heat would pass by tunnelling between modes, which this method overestimates in a crystal of weakly bound layers, chains or molecules. The solution itself came to 1.81 W/(m K), as a mean over directions. That and the figures below may be far off, and count as no values. In our tests, crystals that were too anharmonic mostly came out at 0.4 to 0.9 times their measured conductivities, but CuI at 4 times. The force constants were fitted to the forces in 46 randomly displaced supercells, with Born charges found by perturbation theory with r²SCAN.", "By direction, the solution came to 1.54 W/(m K) along a, 2.35 along b and 1.53 along c. The lowest isn't settled, since much of it is tunnelling between modes, which this method overestimates across weakly bound layers or chains. The middle principal value, 1.54, may be too high, since 94% of it is tunnelling between modes, which this method overestimates across weakly bound chains or molecules.", "The heat capacity is 2.40 MJ/(m³ K). In displacements as large as classical thermal motion's, the cubic forces are 24% of the harmonic ones. The strongest bonds set that figure, which says little of a loosely held atom. Over all the modes, most of which carry little heat, the phonons' widths are on average 81.0% of their frequencies, and would be 6.2% without four-phonon scattering. Four-phonon collisions make 65% of the scattering of those that carry the heat.", "Half of the heat is carried by phonons below 34 cm⁻¹, and nine tenths below 124, in a spectrum that reaches 3445 and whose widest gap runs from 1610 to 3345. Half is carried by free paths of over 4.7 nm, in modes that hold 0.17% of the heat capacity. Half is carried by phonons that are faster than 2.3 km/s, and half by those that live longer than 1.9 ps. These medians follow whichever modes still carry the heat, so more scattering can raise them.", "By frequency, in steps of 20 cm⁻¹ from zero, the shares of the heat are 3, 64, 14, 5, 3, 0, 2, 2, 1 and 1%, with 5% above 200. By branch, counted from the lowest at each wavevector, the first 6 carry 29, 12, 38, 1, 3 and 1%, and the other 90 together 17%.", "These are the 8 modes with the largest shares of the heat on this mesh of 165 wavevectors, each with its number of equivalent wavevectors, its frequency, speed and lifetime, and their joint share: branch 3 at q = (0, 0, 1/3), ×2, 35 cm⁻¹, 3.2 km/s, 12 ps, 24.0%; branch 1 at q = (1/5, 0, 1/3), ×4, 21 cm⁻¹, 1.7 km/s, 9.9 ps, 9.6%; branch 2 at q = (0, 0, 1/3), ×2, 27 cm⁻¹, 2.5 km/s, 3.1 ps, 4.2%; branch 1 at q = (1/5, 1/11, 1/3), ×8, 29 cm⁻¹, 2.0 km/s, 1.9 ps, 4.1%; branch 3 at q = (1/5, 0, 0), ×2, 32 cm⁻¹, 3.4 km/s, 2.0 ps, 3.8%; branch 3 at q = (0, 1/11, 0), ×2, 36 cm⁻¹, 4.1 km/s, 1.5 ps, 3.7%; branch 1 at q = (0, 1/11, 1/3), ×4, 29 cm⁻¹, 2.1 km/s, 2.2 ps, 3.0%; branch 1 at q = (0, 1/11, 0), ×2, 19 cm⁻¹, 2.4 km/s, 3.3 ps, 2.8%. The modes nearest Γ also stand for the longer waves that the mesh misses, so their shares, and those of the lowest frequencies, depend on the mesh. The four-phonon rates are sampled at random, so the lifetime and share of a mode that is scattered mostly that way can be far off.", "It would be 60% higher without four-phonon scattering, the same with one isotope of each element, and the same by relaxation times, which treat every collision as resisting the flow. Tunnelling between modes gives 91% of it, or 1.6 W/(m K), which is left out of the shares of the heat above. Our own correction for the longest sound waves, which phono3py's mesh samples poorly, gives 3% of the conductivity. In grains of 100 nm, whose walls scatter every phonon, it is 1.78 W/(m K), or 98% as much. That includes 1.6 W/(m K) of tunnelling, which was calculated again with the walls' scattering added to the modes' widths. Of the heat in those grains, tunnelling aside, half is carried below 34 cm⁻¹ and nine tenths below 138, and the lowest three branches carry 75%. Tunnelling isn't calculated again for the mean values without four-phonon scattering and with one isotope of each element, but is held at 1.6 W/(m K).", "By the fitted force constants, the lowest optical mode at Γ is 56 cm⁻¹, moving the atoms mostly along a, with 94% of its kinetic energy on Rb; and the lowest mode of the waves that double the cell, at q = (0, 0, 1/2), is 36 cm⁻¹, moving the atoms mostly along b, with 74% of its kinetic energy on Rb and 19% on N (10% on N2). Under 40 cm⁻¹ the fit can be off by tens of cm⁻¹, and can hide a weak instability. A mode can be low because its atoms are heavy, so these shares needn't show which atom is held most loosely.", "At 300 K its phonons are strongly damped. Heat then also shifts their frequencies, which is left out, and can change the value by a third or more. The widths and the four-phonon share may be too high, and the conductivity too low, since the crystal has stiff bonds, with phonons up to 3445 cm⁻¹, and where such bonds swing, as in a molecular ion, this method can overstate four-phonon scattering. Hydrogen's zero-point motion is large, and its effect on the force constants is left out. In our test, r²SCAN gave LiH 1.5 times its measured conductivity, and NaH 3 times a pressed pellet's.", "A separate calculation of its harmonic spectrum, by frozen waves, found no imaginary mode at its own wavevectors."]}, "run_times": {"this_property": ["Drawing of randomly displaced supercells: 3 s on 4 vCPUs (Intel Xeon).", "r²SCAN+rVV10 single point, 50 runs: from 8 s (96 atoms, 4 k-points) to 24 s (160 atoms, 8 k-points) on 16 vCPUs (AMD EPYC), summing to 11 min.", "r²SCAN DFPT permittivity and Born charges with their ground state (32 atoms, 24 k-points, further k-points of its own for the field's response): 18 s on 16 vCPUs (AMD EPYC).", "phono3py and FourPhonon, phonon Boltzmann transport with three-phonon scattering and randomly sampled four-phonon processes, after a fit of force constants to given forces (32 atoms, 165 three-phonon q-points): 6.2 min on 16 vCPUs (Intel Xeon).", "Together these used 4.6 vCPU-hours."]}}